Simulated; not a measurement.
{"material": "amorphous Be₂Y₂O₅ on monolayer WSe₂", "family": "amorphous insulators on monolayer channels", "design": {"channel": "WSe2", "host": "Be", "guest": "Y", "share": 0.5, "nitrogen": 0}, "what": "one periodic stack of amorphous Be₂Y₂O₅ and monolayer WSe₂, with two interfaces", "formula": "Be30W12Y30H8O79Se24", "method": "A stack is periodic, with one perfect trigonal prismatic sheet of 12 formula units between the two faces of a film of the insulator. The film was melted and quenched alone by the learned potential PET-MAD, with every mass set to 25 u, and four hydrogens on each face, which extra anions balance (two H₂O in an oxide). Restraints kept it within 21 Å, the anions apart, and each hydrogen on an anion near its face. That potential, with D3's dispersion, laid the sheet on the film and set the stack's height. Then r²SCAN+rVV10 relaxed its atoms for up to about eight steps at Γ, and r²SCAN at one other k-point lined up the sheet and the film's middle by the potentials at their atoms. The insulator's edges are medians over 6 cells of the glass alone, which PET-MAD quenched and r²SCAN relaxed. They are from PBE0 with 1/ε∞ of exact exchange, in one snapshot of PET-MAD's zero-point and 300 K vibrations. The sheet is cut from the 2H crystal, as r²SCAN+rVV10 relaxes that. Its edges are the free sheet's in HSE06, each moved as spin–orbit coupling moves r²SCAN's. The code is our DFT code, but for the crystal, the spin–orbit shifts and the glass's ε∞, which are VASP's.", "check_against_measurements": {"summary": "This method failed its check, against 20 barriers for holes by photoemission on MoS₂ and WS₂ of one or more layers. A change of insulator was 1.31 eV off (root mean square), where 0.5 was allowed and predicting no change gives 1.28. The values were 1.0 eV off, and the worst, one each of TiO₂ and ZnO, 2.5 eV. Three changes of channel on silica were 0.95 eV off, against 0.57. Six conduction edges by internal photoemission were from 0.4 eV too low to 1.4 eV too high. These figures are from before hydrogen was tethered to the anions in the melt. The channel's gap, which the barrier for electrons subtracts, is unchecked, as are the density, the permittivity and the bonds.", "properties": {}}, "caveats": ["The barriers rest on the dipoles of the film's faces, which the potential and the assumed amount of hydrogen set, and the standard errors leave that out. The potential feels no long-range field, and nothing keeps a film unpolarised. So a stack's barriers are for the film's middle, between faces whose own can differ by 2 eV. An insulator that is grown on a sheet may meet it quite differently, and its screening of the sheet's gap isn't included.", "A stack has a gap if r²SCAN gives it over 0.3 eV at its one k-point. The others are averaged in, and the mean is unsound if they are the majority.", "By our own rule, a cell is partly crystallised if its cations' strongest Bragg peak is over half a perfect crystal's. Glassy ones have 0.15 to 0.4 of it, and some lie between.", "The hybrid's gaps of these glasses can miss those of real films by about 2 eV either way. Silica's is 9.9 eV against a measured 8.9 (Afanas'ev and Stesmans, 2000).", "The quick quench leaves defects in some films, such as molecules of water, or silicon with under four anions."], "this_stack": {"electron_barrier_ev": 2.613, "hole_barrier_ev": 2.202, "r2scan_gap_at_one_k_point_ev": 2.258}, "mean_of_all_stacks": {"electron_barrier_ev": 2.853, "hole_barrier_ev": 1.963, "percent_with_a_gap": 100.0}, "partly_crystallised": false, "strongest_bragg_peak_of_the_cations": 0.172, "closest_pair_across_without_hydrogen": {"atoms": "Se–Be", "angstrom": 3.01}, "hydrogens_on_no_anion": 0, "oxygens_with_two_or_more_hydrogens": 0, "quench_ps": 14.7, "structure_from_learned_potential": {"lattice_angstrom": [[11.424, 0.0, 0.0], [-5.712, 9.894, 0.0], [0.0, 0.0, 24.287]], "sites_fractional": [["W", 0.1498, 0.6523, 0.0724], ["Se", 0.8185, 0.3204, 0.0023], ["Se", 0.8175, 0.3202, 0.1396], ["W", 0.3161, 0.986, 0.0708], ["Se", 0.9853, 0.6528, 0.0031], ["Se", 0.9831, 0.6534, 0.1401], ["W", 0.1508, 0.1531, 0.0706], ["Se", 0.818, 0.8201, 0.003], ["Se", 0.818, 0.8201, 0.1397], ["W", 0.3174, 0.4862, 0.0718], ["Se", 0.984, 0.1538, 0.0024], ["Se", 0.9851, 0.1532, 0.1395], ["W", 0.4858, 0.8205, 0.0721], ["Se", 0.1499, 0.4863, 0.0039], ["Se", 0.1504, 0.4852, 0.1404], ["W", 0.4856, 0.3213, 0.0701], ["Se", 0.1504, 0.9859, 0.002], ["Se", 0.1498, 0.9869, 0.139], ["W", 0.6512, 0.6529, 0.0714], ["Se", 0.3177, 0.3208, 0.0023], ["Se", 0.3187, 0.3188, 0.1391], ["W", 0.8185, 0.9872, 0.0714], ["Se", 0.4835, 0.6533, 0.0037], ["Se", 0.4848, 0.653, 0.1403], ["W", 0.6526, 0.1542, 0.0708], ["Se", 0.3177, 0.8175, 0.0044], ["Se", 0.3182, 0.821, 0.1398], ["W", 0.8173, 0.4864, 0.0712], ["Se", 0.4844, 0.1523, 0.0023], ["Se", 0.4843, 0.1539, 0.1375], ["W", 0.9846, 0.8199, 0.071], ["Se", 0.6524, 0.4879, 0.0021], ["Se", 0.6504, 0.486, 0.1396], ["W", 0.9836, 0.3194, 0.0716], ["Se", 0.6519, 0.9865, 0.0032], ["Se", 0.6526, 0.9884, 0.1401], ["O", 0.6783, 0.803, 0.5092], ["Y", 0.9008, 0.9319, 0.7105], ["O", 0.9548, 0.5779, 0.716], ["O", 0.7304, 0.7274, 0.6784], ["Be", 0.0073, 0.5937, 0.4849], ["O", 0.9462, 0.8948, 0.5558], ["Y", 0.5062, 0.2864, 0.6927], ["O", 0.9315, 0.9388, 0.8077], ["O", 0.1692, 0.2898, 0.2503], ["O", 0.2794, 0.5209, 0.8863], ["Y", 0.6289, 0.3026, 0.8164], ["O", 0.32, 0.9667, 0.5822], ["O", 0.2823, 0.9527, 0.7676], ["Y", 0.7577, 0.2849, 0.4763], ["Y", 0.4962, 0.3829, 0.5568], ["Be", 0.6372, 0.0457, 0.8653], ["O", 0.4511, 0.3227, 0.782], ["Y", 0.5473, 0.7123, 0.7222], ["Be", 0.1893, 0.4505, 0.8312], ["O", 0.9971, 0.52, 0.3401], ["O", 0.5904, 0.4755, 0.4805], ["O", 0.699, 0.4787, 0.6745], ["Y", 0.9767, 0.5546, 0.8096], ["O", 0.2276, 0.8787, 0.4239], ["O", 0.0831, 0.7237, 0.6247], ["O", 0.3659, 0.2523, 0.4052], ["O", 0.5174, 0.5922, 0.7929], ["O", 0.1699, 0.718, 0.2694], ["O", 0.9308, 0.2891, 0.262], ["Be", 0.2542, 0.2432, 0.3612], ["Be", 0.0754, 0.7247, 0.6929], ["Be", 0.671, 0.7831, 0.3941], ["Be", 0.2839, 0.2332, 0.7968], ["Be", 0.8823, 0.2606, 0.8387], ["Be", 0.2201, 0.1676, 0.6791], ["O", 0.7316, 0.6892, 0.4072], ["O", 0.2631, 0.6949, 0.3622], ["Y", 0.9767, 0.0061, 0.3723], ["Y", 0.1308, 0.9375, 0.827], ["Be", 0.2101, 0.6063, 0.7395], ["O", 0.7691, 0.3941, 0.4036], ["Be", 0.8785, 0.1443, 0.2861], ["O", 0.5549, 0.1239, 0.8661], ["O", 0.2686, 0.3734, 0.7996], ["O", 0.1778, 0.4805, 0.7069], ["O", 0.6383, 0.091, 0.4202], ["Y", 0.4126, 0.0897, 0.4355], ["O", 0.1843, 0.1311, 0.7486], ["Be", 0.7126, 0.0468, 0.3801], ["O", 0.6352, 0.7252, 0.8839], ["O", 0.1848, 0.4798, 0.2991], ["O", 0.7671, 0.1216, 0.3267], ["O", 0.711, 0.871, 0.7693], ["Y", 0.7706, 0.6799, 0.5], ["O", 0.8821, 0.1082, 0.7429], ["O", 0.5005, 0.2082, 0.6084], ["O", 0.1962, 0.58, 0.5798], ["Be", 0.212, 0.9939, 0.7232], ["O", 0.831, 0.3623, 0.846], ["Be", 0.7059, 0.6011, 0.6456], ["O", 0.3293, 0.322, 0.6675], ["Y", 0.9909, 0.5023, 0.6091], ["O", 0.9648, 0.6939, 0.4586], ["O", 0.1437, 0.6094, 0.4613], ["O", 0.0624, 0.8643, 0.7051], ["Be", 0.0014, 0.9911, 0.5066], ["Y", 0.774, 0.7206, 0.8222], ["Be", 0.0729, 0.8467, 0.4307], ["O", 0.5225, 0.6983, 0.3746], ["Be", 0.8298, 0.0103, 0.7997], ["O", 0.5155, 0.9037, 0.8834], ["O", 0.4205, 0.0708, 0.3474], ["O", 0.6297, 0.2716, 0.2568], ["O", 0.436, 0.6561, 0.6458], ["Be", 0.4297, 0.1118, 0.5513], ["O", 0.067, 0.0907, 0.6507], ["O", 0.3664, 0.3828, 0.3227], ["O", 0.3077, 0.0284, 0.2457], ["O", 0.9059, 0.4859, 0.5271], ["Y", 0.2522, 0.4456, 0.6285], ["Y", 0.0873, 0.2777, 0.7431], ["O", 0.7595, 0.5283, 0.7843], ["O", 0.4489, 0.9696, 0.6754], ["O", 0.4047, 0.788, 0.4436], ["O", 0.3311, 0.4256, 0.5457], ["O", 0.012, 0.3203, 0.6232], ["Be", 0.9281, 0.1839, 0.4888], ["O", 0.0285, 0.1415, 0.5136], ["O", 0.7384, 0.9679, 0.6482], ["Be", 0.4068, 0.725, 0.3859], ["Y", 0.6271, 0.7772, 0.5957], ["O", 0.7552, 0.9403, 0.3987], ["O", 0.2233, 0.7354, 0.7104], ["Be", 0.3485, 0.8743, 0.7363], ["O", 0.209, 0.5959, 0.8039], ["Y", 0.2235, 0.8991, 0.3249], ["Y", 0.5098, 0.4981, 0.3969], ["O", 0.2813, 0.9186, 0.8862], ["O", 0.9732, 0.7272, 0.844], ["O", 0.0189, 0.8311, 0.3614], ["Y", 0.2355, 0.2626, 0.4738], ["O", 0.7792, 0.0972, 0.8395], ["Y", 0.3237, 0.6131, 0.5057], ["Y", 0.7922, 0.3227, 0.3206], ["O", 0.1233, 0.2327, 0.3898], ["Be", 0.4363, 0.9827, 0.8792], ["Be", 0.2489, 0.7493, 0.4255], ["Y", 0.429, 0.2195, 0.2952], ["Y", 0.6, 0.9456, 0.4882], ["Be", 0.0809, 0.3578, 0.2614], ["Be", 0.2685, 0.4058, 0.2896], ["O", 0.3518, 0.1795, 0.5165], ["Y", 0.9172, 0.1164, 0.5976], ["O", 0.4659, 0.8056, 0.5555], ["O", 0.0545, 0.9695, 0.4527], ["Be", 0.1081, 0.1481, 0.277], ["Be", 0.4003, 0.053, 0.6362], ["O", 0.2912, 0.0762, 0.6706], ["Y", 0.4374, 0.7133, 0.844], ["O", 0.4636, 0.8384, 0.7605], ["O", 0.6295, 0.2151, 0.7394], ["Be", 0.1517, 0.6043, 0.313], ["O", 0.247, 0.1526, 0.8538], ["Be", 0.4223, 0.4411, 0.7905], ["Y", 0.1135, 0.4364, 0.3965], ["Y", 0.3201, 0.783, 0.6204], ["O", 0.5384, 0.1141, 0.5098], ["O", 0.0329, 0.336, 0.8211], ["O", 0.9553, 0.0661, 0.2869], ["Y", 0.8665, 0.6082, 0.3763], ["O", 0.6575, 0.4694, 0.3264], ["Be", 0.8019, 0.5298, 0.7232], ["O", 0.9506, 0.2942, 0.449], ["O", 0.6627, 0.5957, 0.5852], ["Y", 0.6469, 0.035, 0.722], ["Y", 0.1138, 0.9256, 0.6097], ["O", 0.1955, 0.1133, 0.3175], ["O", 0.3072, 0.4755, 0.4368], ["O", 0.7976, 0.1246, 0.5241], ["H", 0.647, 0.5052, 0.292], ["H", 0.3489, 0.9928, 0.2214], ["H", 0.1154, 0.6937, 0.2367], ["H", 0.6304, 0.2125, 0.2286], ["H", 0.6689, 0.7834, 0.9156], ["H", 0.2443, 0.8439, 0.9115], ["H", 0.273, 0.1993, 0.8882], ["H", 0.2983, 0.4658, 0.9104]]}, "structure_after_r2scan": {"lattice_angstrom": [[11.424, 0.0, 0.0], [-5.712, 9.894, 0.0], [0.0, 0.0, 24.287]], "sites_fractional": [["W", 0.1355, 0.5784, 0.0684], ["Se", 0.8032, 0.2446, 0.9992], ["Se", 0.8014, 0.2445, 0.1376], ["W", 0.3014, 0.9105, 0.0687], ["Se", 0.9689, 0.5782, 0.9995], ["Se", 0.9685, 0.5768, 0.1375], ["W", 0.1357, 0.0784, 0.0697], ["Se", 0.8033, 0.7451, 0.0002], ["Se", 0.802, 0.7436, 0.1381], ["W", 0.3018, 0.4112, 0.0692], ["Se", 0.9693, 0.078, 0.0005], ["Se", 0.9694, 0.0787, 0.1386], ["W", 0.4691, 0.7447, 0.0687], ["Se", 0.1338, 0.4098, 0.0005], ["Se", 0.135, 0.4126, 0.1374], ["W", 0.4693, 0.2456, 0.0684], ["Se", 0.1338, 0.9114, 0.0008], ["Se", 0.1347, 0.9102, 0.1379], ["W", 0.6358, 0.5782, 0.0685], ["Se", 0.3015, 0.2446, 0.0003], ["Se", 0.3038, 0.2456, 0.138], ["W", 0.8037, 0.9113, 0.0696], ["Se", 0.4685, 0.5773, 0.0003], ["Se", 0.4691, 0.5782, 0.1378], ["W", 0.6375, 0.0783, 0.0682], ["Se", 0.3023, 0.7447, 0.9997], ["Se", 0.3025, 0.7445, 0.1375], ["W", 0.802, 0.4106, 0.0682], ["Se", 0.4688, 0.0775, 0.0005], ["Se", 0.4711, 0.0784, 0.136], ["W", 0.9683, 0.7439, 0.0691], ["Se", 0.6358, 0.4117, 0.9992], ["Se", 0.636, 0.412, 0.1371], ["W", 0.9679, 0.2441, 0.0693], ["Se", 0.638, 0.9112, 0.0007], ["Se", 0.6359, 0.9115, 0.1377], ["O", 0.6717, 0.8103, 0.5069], ["Y", 0.9054, 0.9516, 0.7114], ["O", 0.9563, 0.5962, 0.7159], ["O", 0.7381, 0.7469, 0.6794], ["Be", 0.0127, 0.6113, 0.4853], ["O", 0.9432, 0.9191, 0.5587], ["Y", 0.5066, 0.3003, 0.6951], ["O", 0.9325, 0.9556, 0.8084], ["O", 0.176, 0.3044, 0.2512], ["O", 0.2795, 0.5401, 0.8853], ["Y", 0.631, 0.3225, 0.8191], ["O", 0.3237, 0.9856, 0.5828], ["O", 0.2872, 0.9732, 0.7677], ["Y", 0.7615, 0.3045, 0.4765], ["Y", 0.5055, 0.4025, 0.558], ["Be", 0.6419, 0.0661, 0.8659], ["O", 0.4511, 0.3393, 0.7839], ["Y", 0.5537, 0.7314, 0.7216], ["Be", 0.1905, 0.4708, 0.8297], ["O", 0.0018, 0.5373, 0.34], ["O", 0.5971, 0.4904, 0.4809], ["O", 0.696, 0.4948, 0.6763], ["Y", 0.9783, 0.5708, 0.8104], ["O", 0.2282, 0.8945, 0.4229], ["O", 0.0855, 0.7428, 0.6242], ["O", 0.372, 0.2699, 0.4063], ["O", 0.5183, 0.61, 0.7924], ["O", 0.1762, 0.7406, 0.2715], ["O", 0.9366, 0.304, 0.2619], ["Be", 0.2592, 0.2614, 0.3631], ["Be", 0.0775, 0.7438, 0.6926], ["Be", 0.6757, 0.8012, 0.3968], ["Be", 0.283, 0.2501, 0.7975], ["Be", 0.8846, 0.2799, 0.8382], ["Be", 0.2218, 0.1853, 0.6803], ["O", 0.7363, 0.7059, 0.4073], ["O", 0.2661, 0.7051, 0.3641], ["Y", 0.9795, 0.0247, 0.3746], ["Y", 0.1326, 0.9548, 0.8268], ["Be", 0.2138, 0.6297, 0.7391], ["O", 0.7738, 0.4122, 0.403], ["Be", 0.8848, 0.1603, 0.2867], ["O", 0.5582, 0.1427, 0.8678], ["O", 0.2681, 0.3912, 0.7988], ["O", 0.1848, 0.5055, 0.7061], ["O", 0.6434, 0.1116, 0.4203], ["Y", 0.4153, 0.1041, 0.4361], ["O", 0.185, 0.1462, 0.7494], ["Be", 0.717, 0.0644, 0.3811], ["O", 0.6347, 0.7435, 0.884], ["O", 0.1898, 0.4973, 0.2978], ["O", 0.7735, 0.137, 0.3274], ["O", 0.7131, 0.8915, 0.7697], ["Y", 0.7751, 0.696, 0.4997], ["O", 0.8864, 0.1281, 0.7437], ["O", 0.5041, 0.2262, 0.6098], ["O", 0.2032, 0.5999, 0.5802], ["Be", 0.2142, 0.0125, 0.7237], ["O", 0.8323, 0.3802, 0.8479], ["Be", 0.7115, 0.6199, 0.6464], ["O", 0.3298, 0.3402, 0.6707], ["Y", 0.9978, 0.5211, 0.6097], ["O", 0.968, 0.7092, 0.4583], ["O", 0.1493, 0.6279, 0.4624], ["O", 0.0658, 0.8829, 0.7054], ["Be", 0.0028, 0.0113, 0.508], ["Y", 0.7768, 0.7386, 0.8234], ["Be", 0.0737, 0.8617, 0.4307], ["O", 0.5279, 0.7174, 0.3763], ["Be", 0.8332, 0.0298, 0.8001], ["O", 0.5213, 0.923, 0.8837], ["O", 0.4235, 0.086, 0.3481], ["O", 0.63, 0.2741, 0.2585], ["O", 0.4446, 0.6762, 0.6449], ["Be", 0.4335, 0.131, 0.552], ["O", 0.0705, 0.1101, 0.6518], ["O", 0.3706, 0.4014, 0.3246], ["O", 0.3113, 0.0584, 0.2455], ["O", 0.9109, 0.5041, 0.5279], ["Y", 0.2607, 0.4669, 0.6286], ["Y", 0.0902, 0.2995, 0.7403], ["O", 0.7618, 0.546, 0.7854], ["O", 0.4525, 0.9909, 0.6764], ["O", 0.4094, 0.8107, 0.444], ["O", 0.3417, 0.4474, 0.5466], ["O", 0.0191, 0.3388, 0.6257], ["Be", 0.934, 0.2053, 0.4896], ["O", 0.0354, 0.1638, 0.5139], ["O", 0.7419, 0.9861, 0.6489], ["Be", 0.4117, 0.7437, 0.3871], ["Y", 0.6353, 0.7976, 0.5949], ["O", 0.7594, 0.959, 0.4015], ["O", 0.2265, 0.7572, 0.7096], ["Be", 0.3527, 0.8957, 0.7355], ["O", 0.2115, 0.6179, 0.8033], ["Y", 0.2236, 0.9246, 0.324], ["Y", 0.5147, 0.5168, 0.3979], ["O", 0.2852, 0.9348, 0.8861], ["O", 0.9763, 0.7454, 0.8445], ["O", 0.0198, 0.8499, 0.3621], ["Y", 0.2436, 0.2842, 0.4757], ["O", 0.7839, 0.1169, 0.8403], ["Y", 0.3337, 0.6364, 0.5063], ["Y", 0.7982, 0.3378, 0.3211], ["O", 0.1294, 0.2523, 0.3918], ["Be", 0.4406, 0.0005, 0.8807], ["Be", 0.2515, 0.7662, 0.4254], ["Y", 0.4383, 0.2426, 0.299], ["Y", 0.6056, 0.966, 0.4885], ["Be", 0.0868, 0.3726, 0.2612], ["Be", 0.2737, 0.423, 0.2899], ["O", 0.3553, 0.1984, 0.5184], ["Y", 0.9216, 0.1346, 0.5982], ["O", 0.4732, 0.8286, 0.5564], ["O", 0.0532, 0.9818, 0.4551], ["Be", 0.1145, 0.1636, 0.2788], ["Be", 0.4031, 0.072, 0.6368], ["O", 0.2928, 0.0945, 0.6708], ["Y", 0.439, 0.7331, 0.8423], ["O", 0.4657, 0.8557, 0.7597], ["O", 0.6344, 0.2351, 0.7418], ["Be", 0.1576, 0.6228, 0.3136], ["O", 0.2437, 0.1689, 0.8545], ["Be", 0.4223, 0.4586, 0.7905], ["Y", 0.1209, 0.4564, 0.3971], ["Y", 0.326, 0.8039, 0.6205], ["O", 0.5428, 0.1343, 0.5105], ["O", 0.0335, 0.3598, 0.8182], ["O", 0.9615, 0.082, 0.2885], ["Y", 0.8707, 0.6253, 0.3755], ["O", 0.6599, 0.4842, 0.325], ["Be", 0.8025, 0.5467, 0.724], ["O", 0.9551, 0.3145, 0.4494], ["O", 0.6712, 0.616, 0.5855], ["Y", 0.6508, 0.0536, 0.7232], ["Y", 0.1173, 0.9453, 0.6099], ["O", 0.2004, 0.13, 0.3209], ["O", 0.3152, 0.4958, 0.4382], ["O", 0.8026, 0.1426, 0.5245], ["H", 0.6504, 0.5259, 0.2919], ["H", 0.3582, 0.0262, 0.2226], ["H", 0.1256, 0.714, 0.2378], ["H", 0.6219, 0.1989, 0.2374], ["H", 0.6659, 0.8127, 0.9119], ["H", 0.2447, 0.8554, 0.9089], ["H", 0.2805, 0.2133, 0.8889], ["H", 0.3008, 0.4845, 0.908]]}, "definitions": "The barrier for holes is the channel's valence edge less the insulator's, and that for electrons is the insulator's conduction edge less the channel's. By our own rule, the glass's valence edge passes over one filled level for every 20 anions, which in oxides usually puts it 0.2 to 0.7 eV under the highest, and with nitrogen can put it further. Its conduction edge passes over up to as many empty levels that are spread over fewer than ten atoms.", "run_times": ["r²SCAN and HSE06 on the channel in our DFT code, 2 runs (3 to 12 atoms): 24 to 45 s each on 16 vCPUs (AMD EPYC, Intel Xeon).", "melt, quench and vibrations of the glass with PET-MAD, 6 runs (117 atoms): 1,626 to 2,444 s each on 4 vCPUs (AMD EPYC).", "r²SCAN relaxation of the glass in our DFT code, 6 runs (117 atoms): 111 to 686 s each on 16 vCPUs (AMD EPYC, Intel Xeon).", "levels of the glass in our DFT code, once with HSE06 and twice with dielectric-dependent PBE0, 6 runs (117 atoms): 167 to 436 s each on 16 vCPUs (AMD EPYC, Intel Xeon).", "melt and quench of the film with PET-MAD, 16 runs (147 atoms): 973 to 2,232 s each on 4 vCPUs (AMD EPYC, Intel Xeon).", "relaxation of the sheet on the film with PET-MAD and D3, 16 runs (183 atoms): 476 to 751 s each on 4 vCPUs (AMD EPYC).", "r²SCAN+rVV10 relaxation of the stack in our DFT code, 16 runs (183 atoms): 81 to 248 s each on 16 vCPUs (AMD EPYC, Intel Xeon)."]}